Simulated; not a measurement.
{"formula": "Li3(SO3)(OH)", "space_group": "P2_1/m", "property": "band gap", "method": {"name": "HSE06, without phonons or spin–orbit coupling, but for the values that name the coupling", "program": "dft"}, "notes": ["HSE06's band edges were sought on its k-mesh, at points where the ground state's bands lie at or near their edges, and where its own levels pointed to a narrower gap. So a place that symmetry doesn't fix is usually taken from those bands, and is only rough.", "Coordinates of k are in the reciprocal axes of the conventional cell."], "structure": {"cell": {"a": 5.082, "b": 6.122, "c": 6.298, "beta": 112.61}, "sites": [["Li", "2e", 0.0502, 0.25, 0.2345], ["Li", "4f", 0.38, 0.5093, 0.661], ["H", "2e", 0.5291, 0.25, 0.0242], ["S", "2e", 0.9553, 0.25, 0.7904], ["O", "2e", 0.1862, 0.25, 0.6907], ["O", "2e", 0.6645, 0.25, 0.1809], ["O", "4f", 0.2315, 0.5509, 0.3202]], "relaxed_in": "r²SCAN+rVV10", "starting_structure": "a calculated one from the Open Quantum Materials Database"}, "values": {"band_gap_eV": 6.6, "gap_type": "indirect", "valence_top_at": "zone-boundary point k = (0, 0, 0.5)", "conduction_bottom_at": "near k = (0.35, 0, −0.1)", "least_direct_gap_eV": 6.85, "least_direct_gap_at": "near k = (0.31, 0, −0.19)", "band_gap_with_spin_orbit_eV": 6.6}, "ground_state": {"method": "r²SCAN+rVV10", "program": "dft", "energy_above_hull_meV_per_atom": 41, "band_gap_eV": 5.49, "magnetic_order": "none"}, "notes_on_the_results": {"notes": ["Spin–orbit coupling doesn't change the gap in r²SCAN on this structure, and so is taken not to change HSE06's."], "on_the_method": {"known_error": "In our tests on 19 crystals other than halides to which it gave over 6 eV, HSE06 missed the measured gap, mostly an edge of absorption, by 0.65 eV on average, and was usually too narrow."}}, "run_times": {"this_property": ["HSE06 single point with band energies (18 atoms, 36 k-points, bands at 8 k-points): 22 s on 16 vCPUs (Intel Xeon).", "r²SCAN single point (18 atoms, 48 k-points): 9 s on 4 vCPUs (Intel Xeon).", "r²SCAN single point (18 atoms, 220 k-points): 10 s on 16 vCPUs (Intel Xeon).", "r²SCAN single point with band energies (18 atoms, 48 k-points, bands at 125 k-points): 10 s on 16 vCPUs (Intel Xeon).", "r²SCAN single point with band energies, 2 runs (18 atoms, 48 k-points): 10 s (bands at 20 k-points) and 11 s (bands at 32 k-points) on 4 vCPUs (Intel Xeon).", "r²SCAN+SOC single point with band energies (18 atoms, 48 k-points, with a search for the band edges over many further k-points): 16 s on 16 vCPUs (Intel Xeon).", "Together these used 17 vCPU-minutes.", "Of these, the runs added for a study of the band edges with spin–orbit coupling (methods run: r²SCAN, r²SCAN+SOC) used 12 vCPU-minutes.", "A calculation may also rest on runs that weren't added for it."]}}